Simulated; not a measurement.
{"guest": "Pt", "face": "Mo₃Si(110)", "about": "Pt in place of Si, from the face inwards. That bears on whether it gathers at the face of a growing film of Mo3Si, or is buried in it. The face was cut from the crystal with a = 4.89 Å, with Si outermost.", "method": "Plane-wave PAW DFT in VASP 6.6.1, with its usual datasets at 450 eV. rev-vdW-DF2 made the structures, from the proposals of the learned potential PET-MAD. RPBE, BEEF-vdW and r²SCAN+rVV10 are single points on those, with all lengths scaled to each one's own lattice. The face is an ideal one, in a small cell with no other defect, and energies are electronic unless they say otherwise. The slab is Mo36Si16, 10.1 Å thick with its lowest 16 atoms held, in a cell of 0.68 nm² by 23.9 Å. Its k-mesh is 3×3 for structures and 4×4 shifted for energies, which are extrapolated from a Gaussian smearing of 0.2 eV, and have a dipole correction. The slab's runs have no spin, and each state was tested for a magnet from one start in rev-vdW-DF2. Against rev-vdW-DF2's, lengths are +0.8% in RPBE, +0.4% in BEEF-vdW, -0.2% in r²SCAN+rVV10. The guest is counted from solid Pt, and the atom that it replaces from solid Si, which needn't be in equilibrium with this compound.", "search": "One Si atom was replaced in each of 2 of its planes. At each site, PET-MAD relaxed 32 starts up to 1.5 Å off the site, and DFT the lowest one or two that stayed within 2.4 Å of it and left the other atoms on theirs. Any structure in which whole planes of the film had slid was set aside, even if lower, since these values are for the unfaulted film. The guest may be lower between the atoms, on top of the face, or where a neighbour has filled the site, none of which is sought here, and nor is any barrier.", "known_errors": ["Our check against measurements, mostly quoted ones, had only lone atoms in pure metals, with no halogen and only two on a lattice site. It added the interstitials' zero-point energies. For the deepest H's energy against the enthalpy of solution in the bulk, in 14 cases (H), rev-vdW-DF2 was off by a mean 0.11 eV (24% of their mean size), and by 21% in the changes between them, which met our mark. The first figure is 42% in RPBE, 52% in BEEF-vdW and 23% in r²SCAN+rVV10. For the face's state against the deepest, beside the enthalpy of segregation, in 15 cases (C, S, Si and H), rev-vdW-DF2 was off by a mean 0.29 eV (23% of their mean size), and by 56% in the changes between them, which missed our mark. The first figure is 25% in RPBE, 25% in BEEF-vdW and 30% in r²SCAN+rVV10. Those on a lattice site were off by 0.70 eV (50%) and 0.75 eV (79%), against measurements that we had marked beforehand as weak.", "In random samples, the differences between a case's states and tops moved by a mean 0.01 eV (1% of their mean size) and at most 0.10 eV, in 174 cases, with two more k-points each way in rev-vdW-DF2. Lone atoms' formation energies then moved by a mean 0.01 eV (1% of their mean size) and at most 0.14 eV, in 171 cases. The Bader charges' grid wasn't tested.", "Our DFT code, a second code with its own datasets, differed on the energies between states and tops by a mean 0.02 eV (1% of their mean size) and at most 0.14 eV, in 122 cases, and in r²SCAN+rVV10 by a mean 0.02 eV (1% of their mean size) and at most 0.15 eV, in 122 cases. It didn't repeat the formation energies.", "On lattice sites, a larger slab moved those differences in rev-vdW-DF2 by a mean 0.11 eV (13% of their mean size) and at most 0.53 eV, in 18 cases, and the formation energies by a mean 0.09 eV (5% of their mean size) and at most 0.59 eV, in 20 cases.", "Between the atoms, a larger slab moved those differences in rev-vdW-DF2 by a mean 0.08 eV (4% of their mean size) and at most 0.37 eV, in 9 cases, and the formation energies by a mean 0.05 eV (4% of their mean size) and at most 0.20 eV, in 9 cases.", "With three times the starts, on the same potential, 1 of 119 states and 1 of 15 tops were new or over 0.05 eV lower."], "sites": [{"site_under_the_outermost_atoms_Å": 0.0, "the_guest_lies": "in the site", "formation_energy_eV": {"rev-vdW-DF2": 1.18, "RPBE": 1.02, "BEEF-vdW": 1.02, "r²SCAN+rVV10": 1.36, "range": "0.34 eV, 30% of their mean size", "signs": "agree"}, "energy_over_that_at_3.2_Å_eV": {"rev-vdW-DF2": 0.47, "RPBE": 0.27, "BEEF-vdW": 0.12, "r²SCAN+rVV10": 0.51, "range": "0.39 eV, 114% of their mean size", "signs": "agree"}, "in_rev-vdW-DF2": {"move_off_the_site_Å": 0.26, "height_over_the_clean_face's_outermost_atoms_Å": 0.24, "nearest_neighbours_Å": {"Mo": [2.69, 2.69, 2.7, 2.8, 2.8, 2.92]}, "bader_charge_e": -0.84, "largest_move_of_a_film_atom_Å": 0.11, "it_and_its_neighbours_Å": "Pt 0.00 0.00 0.24; Mo -0.72 -2.45 -0.61; Mo 2.07 1.50 -0.61; Mo 0.77 -0.55 -2.29; Mo -0.69 2.02 -1.57; Mo -2.13 -0.02 -1.57; Mo 2.28 -1.61 -0.62"}}, {"site_under_the_outermost_atoms_Å": 3.2, "the_guest_lies": "in the site", "formation_energy_eV": {"rev-vdW-DF2": 0.71, "RPBE": 0.75, "BEEF-vdW": 0.89, "r²SCAN+rVV10": 0.85, "range": "0.18 eV, 23% of their mean size", "signs": "agree"}, "in_rev-vdW-DF2": {"move_off_the_site_Å": 0.03, "height_over_the_clean_face's_outermost_atoms_Å": -3.2, "nearest_neighbours_Å": {"Mo": [2.69, 2.75, 2.75, 2.77, 2.77, 2.78, 2.78, 2.78, 2.78, 2.79, 2.8, 2.8]}, "bader_charge_e": -1.24, "largest_move_of_a_film_atom_Å": 0.07, "it_and_its_neighbours_Å": "Pt 0.00 0.00 -3.20; Mo -2.09 1.48 -2.36; Mo 2.13 0.01 -1.47; Mo 0.70 -2.01 -1.47; Mo 2.13 1.52 -4.09; Mo -0.72 -2.52 -4.09; Mo 2.14 -1.52 -4.10; Mo -0.63 0.44 -0.53; Mo 0.72 -0.51 -5.84; Mo 0.61 2.58 -2.34; Mo -2.23 -1.43 -2.34; Mo -0.73 2.03 -4.99; Mo -2.16 0.01 -4.99"}}], "run_times": ["rev-vdW-DF2 single points on a crystal at several volumes in VASP, 3 runs (1 to 8 atoms): 353 to 710 s each on 16 vCPUs (AMD EPYC, Intel Xeon).", "RPBE single points on a crystal at several volumes in VASP, 3 runs (1 to 8 atoms): 21 to 120 s each on 16 vCPUs (AMD EPYC).", "BEEF-vdW single points on a crystal at several volumes in VASP, 3 runs (1 to 8 atoms): 395 to 517 s each on 16 vCPUs (AMD EPYC, Intel Xeon).", "r²SCAN+rVV10 single points on a crystal at several volumes in VASP, 3 runs (1 to 8 atoms): 132 to 455 s each on 16 vCPUs (AMD EPYC).", "a search with the learned potential PET-MAD, 3 runs (52 atoms): 38 to 42 s each on 16 vCPUs (AMD EPYC, Intel Xeon).", "rev-vdW-DF2 relaxation of a slab in VASP, with the learned potential PET-MAD choosing the steps, 4 runs (52 atoms): 600 to 1,158 s each on 16 vCPUs (AMD EPYC).", "rev-vdW-DF2 single point on a slab in VASP, with Bader's charges by critic2, 3 runs (52 atoms): 709 to 909 s each on 16 vCPUs (AMD EPYC, Intel Xeon).", "RPBE, BEEF-vdW and r²SCAN+rVV10 single points on a slab in VASP, 3 runs (52 atoms): 2,398 to 4,738 s each on 16 vCPUs (AMD EPYC, Intel Xeon).", "rev-vdW-DF2 test for spin in VASP, 3 runs (52 atoms): 1,126 to 1,970 s each on 16 vCPUs (AMD EPYC, Intel Xeon)."]}